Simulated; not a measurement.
{"formula": "CuFe2Cl8", "space_group": "C2/m", "property": "magnetic ordering temperature, exchange couplings and magnons", "method": {"name": "r²SCAN+U+rVV10 (U = 3 eV on Cu and 2.5 eV on Fe) fit to collinear orders' energies, with a classical Monte Carlo", "program": "The DFT code and UppASD 6.0.2", "known_error": "On oxides and fluorides with a U it was mostly too low, and came within a quarter of the measured ordering temperature for 7 of 9 in our first test but only 1 of 11 in a second, where it gave 0.1 to 2 times the measured one, and it was far too high for a ferromagnetic iodide."}, "notes": ["The couplings are from the energies of collinear orders, with the relaxed crystal held. 22 runs were made, in cells of up to 22 atoms. The k-meshes have 18 to 36 points.", "The magnons are from linear spin-wave theory without anisotropy.", "Without a U, this fit gave KCuF₃ five times its measured temperature, so with spins on Cu its temperatures may be far too high.", "The Curie–Weiss temperature is much rougher than an ordering temperature, and can have the wrong sign where couplings compete.", "A coupling's neighbours are the number of such pairs that an atom of its first site has, on average.", "With a U the couplings and magnons may still be too strong. Classical spins order too low, which can hide that in the temperature.", "The remaining notes are on the crystal's structure and ground state.", "In our tests on five chlorides and bromides, the gap in r²SCAN with a U was up to 1.5 eV too narrow.", "r²SCAN+U+rVV10 can choose the wrong magnetic order, or give one to a crystal that really has none.", "Where Cu is beyond divalent, the gap and the moments can be false: r²SCAN with a U gave both to LaCuO₃, whose films are paramagnetic metals (Wang et al., arXiv:2504.07369, 2025)."], "caution": "The crystal's structure or ground state is in some doubt; see the notes after the results.", "structure": {"cell": {"a": 12.444, "b": 7.391, "c": 5.946, "beta": 96.35}, "sites": [["Cu", "2a", 0, 0, 0], ["Fe", "4i", 0.1709, 0, 0.6237], ["Cl", "4i", 0.1573, 0, 0.2404], ["Cl", "4i", 0.342, 0, 0.7225], ["Cl", "8j", 0.0861, 0.2316, 0.7642]], "relaxed_in": "r²SCAN+U+rVV10 (U = 3 eV on Cu and 2.5 eV on Fe)", "starting_structure": "a calculated one from the Alexandria database"}, "values": {"neel_temperature_K": 82, "mean_field_temperature_K": 184, "curie_weiss_temperature_K": -96, "model_keeps_the_order": true, "magnon_bandwidth_meV": 125, "fastest_magnon_speed_km_per_s": 4.9, "slowest_magnon_speed_km_per_s": 1.6, "mean_spins_with_what_they_induce_μB": {"Cu": 1.0, "Fe": 5.0}, "chief_couplings": [{"pair": "Cu–Fe", "distance_Å": 3.25, "neighbours": 2, "spins": "opposed", "J_meV": -12.7}, {"pair": "Cu–Fe", "distance_Å": 4.07, "neighbours": 2, "spins": "opposed", "J_meV": -19.3}, {"pair": "Cu–Fe", "distance_Å": 6.9, "neighbours": 4, "spins": "parallel", "J_meV": -0.27}, {"pair": "Fe–Fe", "distance_Å": 4.34, "neighbours": 1, "spins": "parallel", "J_meV": -1.3}, {"pair": "Fe–Fe", "distance_Å": 4.51, "neighbours": 2, "spins": "opposed", "J_meV": -0.33}, {"pair": "Fe–Fe", "distance_Å": 5.95, "neighbours": 2, "spins": "parallel", "J_meV": 0.46}, {"pair": "Fe–Fe", "distance_Å": 5.97, "neighbours": 2, "spins": "opposed", "J_meV": -2.0}, {"pair": "Fe–Fe", "distance_Å": 6.51, "neighbours": 1, "spins": "parallel", "J_meV": -2.3}, {"pair": "Fe–Fe", "distance_Å": 7.24, "neighbours": 4, "spins": "opposed", "J_meV": -1.1}, {"pair": "Fe–Fe", "distance_Å": 7.39, "neighbours": 2, "spins": "parallel", "J_meV": -0.29}]}, "ground_state": {"method": "r²SCAN+U+rVV10", "program": "dft", "energy_above_hull_meV_per_atom": 88, "magnetic_order": "antiferromagnetic"}, "notes_on_the_results": {"notes": ["They are fitted to E = −Σ J e·e over pairs of unit vectors, so a positive J favours parallel spins. There are 14 couplings, out to 7.4 Å, which take in those of longer bonds. Of the couplings, 4 are too small to tell from none, and taken as none. The fit misses the energies by 0.06 meV per spin, where those energies span 49 meV per spin.", "All of one atom's couplings add up to: Cu +63.0, Fe +37.2 meV. In such a sum each counts as positive where it favours this order. In the model, parallel spins lie 49 meV per spin above this order, with the structure held.", "In the model this order is stable against every small turn, so no spiral, canting or other order lies lower.", "With the same couplings, quantum spins that all had one S would have mean-field and Curie–Weiss temperatures (S + 1)/S times as large as these classical ones. But the model's moments differ in size, and if the real spins do too, no such factor holds.", "The remaining notes are on the crystal's structure and ground state.", "The crystal's relaxation moved far from the starting structure.", "Started from a learned potential's guess instead, DFT relaxes the crystal into another form, with space group C2/m and 25.39 Å³ per atom, which is 18 meV per atom lower.", "Another structure of this formula, one from Alexandria in space group C2/m too but with its atoms arranged differently, lies 18 meV per atom below the crystal."]}, "run_times": {"this_property": ["r²SCAN+U+rVV10 single point, 19 runs (22 atoms, spin-polarised): from 10 s to 29 s (both of those: 18 k-points) on 16 vCPUs, summing to 5.4 min.", "r²SCAN+U+rVV10 single point, 3 runs (11 atoms, 36 k-points, spin-polarised): 25 to 44 s each on 4 vCPUs (Intel Xeon), summing to 1.8 min.", "UppASD, classical Heisenberg Monte Carlo temperature scan with the model's ground state and spin waves (6 spins and 44 couplings per cell, supercells of some thousands of spins): 27 s on 16 vCPUs (AMD EPYC).", "Together these used 1.7 vCPU-hours."]}}